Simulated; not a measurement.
{"title": "Diffusion of O through ZrB₂, as an interstitial", "series": ["Light impurities in ZrB₂, between the sites", "O in conducting borides, oxides and phosphides, between the sites"], "method": "Plane-wave PAW DFT in VASP 6.6.1, in a neutral periodic cell of the ideal crystal, of fixed size, with no spin–orbit coupling. The supercells have no spin, though PBEsol tested the guest's main structures for a moment. The learned potentials PET-OMat-S 1.0 and PET-MAD-S 1.6 proposed structures and shaped the optimiser's steps, and give none of the values. r²SCAN relaxed them with quicker settings: a coarse 2×2×2 k-mesh, a smearing of 0.2 eV, a cutoff of 400 eV, and softer PAW datasets, some with fewer semicore shells. Those also gave the guest's force constants, by central differences with the host held still. Its final energies are single points at 500 eV, with the recommended or harder datasets, on a 5×5×4 mesh in the coarse mesh's density (Harris's energy), extrapolated from a smearing of 0.1 eV to none. For those each structure was given any symmetry that it had within 0.1 Å, and stretched to those datasets' lattice, which was relaxed at 800 eV. r²SCAN+rVV10, PBEsol and RPBE gave single points at those structures on the coarse mesh, stretched to each one's own lattice (for r²SCAN+rVV10 only to first order, by the pressure), and take r²SCAN's correction for the mesh and its force constants. Each relaxed its own gases and elements.", "search": "Between them the potentials found 11 forms and tried 93 paths. r²SCAN's runs on those that could matter numbered 10 for single points, 2 for relaxations and 6 for searches for saddles. Each new saddle that converged was followed down to its ends. Twenty random cases were searched again, harder and from another seed but with the same potentials. They gave no path that was over 0.02 eV (1%) lower. The guest may push out a host atom that stays near, but the crystal has no other defect. In a real film, grain boundaries are often much faster than the lattice.", "definitions": "A migration barrier is the highest saddle of the lowest path found on which the guest can travel without end in those directions, over its lowest form. Directions are on the conventional cell's three axes. The diffusivity is a lone interstitial's, from harmonic transition-state theory for each hop found, summed over the crystal's network of them. It counts only the guest's own vibrations, and leaves out the host's, tunnelling, recrossing, expansion, melting and changes of phase. The theory fails where a barrier is under a few kT, and an error of 0.1 eV is 0.75 decades at 400 °C. The activation energy and D₀ are those of the tangent to ln D against 1/kT. The permeability is the interstitials' steady flux times a film's thickness, with 1 bar of each named gas on one side and no guest on the other. It assumes a dilute solution, surfaces in equilibrium with the gases, and that no compound of the guest forms, so under a reactive gas it's only a coefficient, to be scaled down to the guest's real activity. A relaxation volume is the defect's swelling of the crystal at a fixed shape: the rise in the cell's pressure times its volume, over the bulk modulus for an even scaling of the perfect crystal. A free crystal's can differ much where the crystal is anisotropic or its atoms shift under pressure, and a small one even in sign. The strain energy is roughly what the even swelling would release, and hasn't been taken off.", "known_errors": "The main method was set against measurements of B, C, N or O in compounds: 1 of its activation energies was off by 8% (0.17 eV too high). That had too few cases for a verdict. Any other quantity here is unchecked. In tests, a still finer mesh moved barriers by up to 0.04 eV (3%) in eight cases, harder datasets at 600 eV by up to 0.01 eV (1%) in six, and a self-consistent density by as much in five. The fine mesh's own correction can be 0.2 eV (about 10%), so the path that the coarse one chose may not be quite the lowest. The cell's size wasn't tested. Relaxation volumes come from the coarse mesh, and were up to 12% off for five interstitials, and probably about 20% for copper's vacancy, though one doubtful test gave 50%. A hop that seemed to lie well under the highest had only one single point, which can miss its top.", "host": {"name": "ZrB₂", "structure": "AlB₂ type", "space_group": "P6/mmm (191)", "r²SCAN lattice constants, Å": [3.168, 3.168, 3.551], "r²SCAN bulk modulus, under a uniform stretch with no relaxation, GPa": 243, "supercell": "192 sites, about 13 Å or more from their images", "formation energy, eV per atom": {"r²SCAN": -1.07, "r²SCAN+rVV10": -1.09, "PBEsol": -1.08, "RPBE": -0.99}, "r²SCAN mean Bader charges, e": {"Zr": 1.62, "B": -0.81}}, "traps": "In r²SCAN, the B vacancy binds this guest by 3.09 eV. In r²SCAN, the Zr vacancy binds this guest by 1.68 eV. Such traps lower the effective diffusivity, but not the steady permeation by interstitials.", "values": {"migration barrier within the (0 0 1) plane, eV": {"static": {"r²SCAN": 1.07, "r²SCAN+rVV10": 1.05, "PBEsol": 0.98, "RPBE": 1.01}, "with zero-point energies": {"r²SCAN": 1.04, "r²SCAN+rVV10": 1.02, "PBEsol": 0.95, "RPBE": 0.97}}, "migration barrier in all three dimensions, eV": {"static": {"r²SCAN": 1.2, "r²SCAN+rVV10": 1.17, "PBEsol": 1.05, "RPBE": 1.12}, "with zero-point energies": {"r²SCAN": 1.17, "r²SCAN+rVV10": 1.13, "PBEsol": 1.01, "RPBE": 1.08}}, "agreement": "r²SCAN, r²SCAN+rVV10, PBEsol and RPBE put the lowest static barrier from 0.98 to 1.07 eV, a spread of 8% of r²SCAN's value.", "diffusivity in the fastest direction": {"direction, in r²SCAN at 400 °C": "within the (0 0 1) plane", "log₁₀ D, with D in m²/s": {"100 °C": {"r²SCAN": -21.3, "r²SCAN+rVV10": -21.0, "PBEsol": -20.1, "RPBE": -20.4}, "400 °C": {"r²SCAN": -14.9, "r²SCAN+rVV10": -14.8, "PBEsol": -14.1, "RPBE": -14.4}, "800 °C": {"r²SCAN": -11.9, "r²SCAN+rVV10": -11.8, "PBEsol": -11.3, "RPBE": -11.5}}, "activation energy at 400 °C, eV": {"r²SCAN": 1.06, "r²SCAN+rVV10": 1.03, "PBEsol": 1.01, "RPBE": 0.99}, "log₁₀ D₀ at 400 °C, with D₀ in m²/s": {"r²SCAN": -7.0, "r²SCAN+rVV10": -7.0, "PBEsol": -6.5, "RPBE": -7.0}}, "diffusivity in the slowest direction": {"direction, in r²SCAN at 400 °C": "along [0 0 1]", "log₁₀ D, with D in m²/s": {"100 °C": {"r²SCAN": -22.3, "r²SCAN+rVV10": -21.8, "PBEsol": -20.2, "RPBE": -21.2}, "400 °C": {"r²SCAN": -15.2, "r²SCAN+rVV10": -14.9, "PBEsol": -14.3, "RPBE": -14.6}, "800 °C": {"r²SCAN": -12.0, "r²SCAN+rVV10": -11.9, "PBEsol": -11.6, "RPBE": -11.7}}, "activation energy at 400 °C, eV": {"r²SCAN": 1.18, "r²SCAN+rVV10": 1.14, "PBEsol": 0.97, "RPBE": 1.09}, "log₁₀ D₀ at 400 °C, with D₀ in m²/s": {"r²SCAN": -6.4, "r²SCAN+rVV10": -6.4, "PBEsol": -7.1, "RPBE": -6.4}}, "log₁₀ of the permeability in the fastest direction, in atoms m⁻¹ s⁻¹": {"under O₂": {"100 °C": {"r²SCAN": -15.0, "r²SCAN+rVV10": -13.8, "PBEsol": -14.9, "RPBE": -20.9}, "400 °C": {"r²SCAN": -0.6, "r²SCAN+rVV10": 0.1, "PBEsol": -0.4, "RPBE": -3.9}, "800 °C": {"r²SCAN": 6.2, "r²SCAN+rVV10": 6.6, "PBEsol": 6.4, "RPBE": 4.2}}, "under H₂O and H₂": {"100 °C": {"r²SCAN": -43.3, "r²SCAN+rVV10": -42.0, "PBEsol": -45.3, "RPBE": -47.7}, "400 °C": {"r²SCAN": -15.1, "r²SCAN+rVV10": -14.5, "PBEsol": -16.1, "RPBE": -17.6}, "800 °C": {"r²SCAN": -1.9, "r²SCAN+rVV10": -1.4, "PBEsol": -2.3, "RPBE": -3.4}}}}, "the lowest form, in r²SCAN": {"form": "The guest lies 1.06 Å from the nearest site, which is one of B.", "guest's nearest atoms' distances, Å": {"B": [1.41, 1.41]}, "guest's Bader charge, e": -1.74, "guest's Bader volume, Å³": 8.7, "quanta of the guest's vibrations, meV": [65, 73, 115], "relaxation volume, Å³": 11.7, "strain energy of the fixed cell, eV": 0.05, "atoms around the guest (x y z from it, Å)": "B 0.00 1.27 -0.62; B 0.00 -1.27 -0.62; Zr -1.63 0.00 1.33; Zr 1.63 0.00 1.33; B -1.60 -1.93 -0.54; B 1.60 1.93 -0.54; B 1.60 -1.93 -0.54; B -1.60 1.93 -0.54; Zr -1.60 0.00 -2.36; Zr 1.60 0.00 -2.36; Zr 0.00 -2.81 1.27; Zr 0.00 2.81 1.27; B 0.00 0.92 3.02; B 0.00 -0.92 3.02; B -3.14 0.92 -0.54; B -3.14 -0.92 -0.54; B 3.14 0.92 -0.54; B 3.14 -0.92 -0.54"}, "the highest saddle for travel within the (0 0 1) plane, in r²SCAN": {"on a hop in which": "the guest moves 1.18 Å", "form": "The guest lies 1.1 Å from the nearest site, which is one of B.", "guest's nearest atoms' distances, Å": {"B": [1.41, 1.77]}, "guest's Bader charge, e": -1.62, "guest's Bader volume, Å³": 8.5, "quanta of the guest's vibrations across the path, meV": [87, 101], "relaxation volume, Å³": 11.0, "strain energy of the fixed cell, eV": 0.05, "atoms around the guest (x y z from it, Å)": "B -0.57 -0.33 1.25; B 1.25 0.72 1.03; Zr 1.30 -1.25 -0.91; Zr -0.43 1.75 -0.91; Zr -1.96 -1.13 -0.75; B -0.46 -2.16 1.11; B -2.10 0.69 1.11; B -0.40 -0.23 -2.66; B 1.16 2.50 0.98; B 2.74 -0.24 0.98; B 1.18 0.68 -2.58; Zr 1.17 -1.16 2.80; Zr -0.42 1.59 2.80; Zr 2.78 1.60 -0.81; B -0.40 -2.05 -2.57; B -1.98 0.68 -2.57; B 1.17 -2.99 1.00; B -2.00 2.50 1.00"}, "the highest saddle for travel in all three dimensions, in r²SCAN": {"on a hop in which": "the guest moves 0.98 Å", "form": "The guest lies 1.78 Å from the nearest site, which is one of B.", "guest's nearest atoms' distances, Å": {"B": [1.88, 1.88], "Zr": [1.97, 1.97, 1.97]}, "guest's Bader charge, e": -1.34, "guest's Bader volume, Å³": 7.8, "quanta of the guest's vibrations across the path, meV": [90, 90], "relaxation volume, Å³": 10.7, "strain energy of the fixed cell, eV": 0.04, "atoms around the guest (x y z from it, Å)": "B 0.00 0.00 1.88; B 0.00 0.00 -1.88; Zr -1.71 0.99 0.00; Zr 0.00 -1.97 0.00; Zr 1.71 0.99 0.00; B -1.62 -0.94 1.84; B 1.62 -0.94 1.84; B 0.00 1.87 1.84; B -1.62 -0.94 -1.84; B 1.62 -0.94 -1.84; B 0.00 1.87 -1.84"}, "path": {"about": "These hops can be repeated without end, with any steps between forms that differ by under 0.35 Å, which are taken to have no barrier and aren't listed. Energies here are r²SCAN's with the quicker settings, which can be 0.1 eV or more off, over form A, which is the lowest. A form with no energy wasn't fully relaxed in DFT, and its shape may be a learned potential's.", "forms": {"A": {"energy, eV": 0.0, "form": "The guest lies 1.06 Å from the nearest site, which is one of B.", "guest's nearest atoms' distances, Å": {"B": [1.41, 1.41]}}, "B": {"energy, eV": 0.12, "form": "The guest lies 1.29 Å from the nearest site, which is one of B.", "guest's nearest atoms' distances, Å": {"B": [1.42]}}}, "hops": [{"from": "A", "to": "B", "in which": "the guest moves 1.18 Å", "top, eV": 1.06}, {"from": "B", "to": "A", "in which": "the guest moves 1.18 Å", "top, eV": 1.06}]}, "run_times": ["a perfect crystal, relaxed in r²SCAN in VASP, 4 runs (2 to 12 atoms): 45 to 417 s each on 32 vCPUs (AMD EPYC, Intel Xeon).", "a perfect crystal, relaxed in PBEsol in VASP, 3 runs (2 to 12 atoms): 96 to 209 s each on 32 vCPUs (AMD EPYC, Intel Xeon).", "a perfect crystal, relaxed in RPBE in VASP, 3 runs (2 to 12 atoms): 82 to 324 s each on 32 vCPUs (AMD EPYC).", "a perfect crystal, relaxed in r²SCAN+rVV10 in VASP, 3 runs (2 to 12 atoms): 112 to 400 s each on 32 vCPUs (AMD EPYC, Intel Xeon).", "a reference gas, relaxed in r²SCAN in VASP, with its vibrations, 3 runs (2 to 3 atoms): 197 to 478 s each on 16 vCPUs (AMD EPYC).", "a reference gas, relaxed in PBEsol in VASP, with its vibrations, 3 runs (2 to 3 atoms): 195 to 297 s each on 16 vCPUs (AMD EPYC, Intel Xeon).", "a reference gas, relaxed in RPBE in VASP, with its vibrations, 3 runs (2 to 3 atoms): 90 to 297 s each on 16 vCPUs (AMD EPYC, Intel Xeon).", "a reference gas, relaxed in r²SCAN+rVV10 in VASP, with its vibrations, 3 runs (2 to 3 atoms): 550 to 1,077 s each on 16 vCPUs (AMD EPYC).", "single points in r²SCAN and r²SCAN+rVV10 in VASP, with Bader charges by critic2, and r²SCAN's levels on the fine mesh, 5 runs (192 to 193 atoms): 3,066 to 12,199 s each on 32 vCPUs (AMD EPYC, Intel Xeon).", "a PBEsol single point in VASP, on the coarse mesh, 5 runs (192 to 193 atoms): 1,101 to 1,321 s each on 16 vCPUs (AMD EPYC, Intel Xeon).", "a RPBE single point in VASP, on the coarse mesh, 5 runs (192 to 193 atoms): 1,360 to 1,566 s each on 16 vCPUs (AMD EPYC, Intel Xeon).", "a search for forms and paths with the learned potential PET-OMat-S 1.0, which only proposes structures (193 atoms): 2,955 s on 8 vCPUs (AMD EPYC).", "a search for forms and paths with the learned potential PET-MAD-S 1.6, which only proposes structures (193 atoms): 3,213 s on 8 vCPUs (AMD EPYC).", "the choice of the next runs, with any further paths from the learned potential PET-OMat-S 1.0, 6 runs: 2 to 3 s each on 4 vCPUs (AMD EPYC).", "a r²SCAN single point in VASP, to screen a proposed structure, 10 runs (193 atoms): 850 to 1,810 s each on 16 vCPUs (AMD EPYC, Intel Xeon).", "a r²SCAN relaxation in VASP, with the guest's force constants, 2 runs (193 atoms): 2,557 to 3,009 s each on 32 vCPUs (AMD EPYC, Intel Xeon).", "a r²SCAN search for a saddle in VASP, with the guest's force constants and a descent to its ends, 3 runs (193 atoms): 3,523 to 5,988 s each on 32 vCPUs (AMD EPYC, Intel Xeon).", "a r²SCAN search for a saddle in VASP, from an elastic band, with the guest's force constants and a descent to its ends, 3 runs (193 atoms): 12,466 to 15,276 s each on 32 vCPUs (AMD EPYC, Intel Xeon).", "PBEsol single points in VASP, with and without spin, 2 runs (193 atoms): 2,458 to 2,795 s each on 16 vCPUs (AMD EPYC)."]}